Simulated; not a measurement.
{"formula": "MnCo2Ga4", "space_group": "P4/mmm", "property": "dilute substitutional solute", "of": {"solute": "S"}, "method": {"name": "r²SCAN supercell, relaxed in a fixed cell and corrected for its strain", "program": "dft", "known_error": "In pure non-magnetic metals, plain r²SCAN missed 22 measured heats of solution by 0.13 eV on average and up to 0.5, 32 changes of volume by 0.6 Å³ and up to 3.8, with transition metals' the worst, and 18 bindings with a vacancy by 0.07 eV and up to 0.2, and all three heats at saturation were 0.3 to 0.7 eV too high; no compound was checked; no magnet was checked in this functional."}, "notes": ["One atom of S took the place of one of Co or Ga or Mn in an antiferromagnetic supercell of 56 atoms that repeats every 10.0 Å, and the atoms were relaxed in the fixed cell. Each of four unlike sites was calculated.", "An element's sites are numbered in the order in which the structure lists them.", "The remaining notes are on the crystal's structure and ground state.", "r²SCAN puts the magnetic metals Cr, Fe and Co too low in energy beside many of their compounds, so one that has been made can seem unstable, most of all where that element is among its competing phases.", "r²SCAN can give a metal moments that are too large, or that the real one lacks, and can choose the wrong order."], "caution": "Some of these results are doubtful; see the notes after them.", "values": {"heat_of_solution_from_its_element_eV": null, "heat_of_solution_at_saturation_eV": null, "change_of_volume_Å3_per_solute_atom": null}, "structure": {"cell": {"a": 4.041, "c": 5.855}, "sites": [["Mn", "1a", 0, 0, 0], ["Co", "1b", 0, 0, 0.5], ["Co", "1c", 0.5, 0.5, 0], ["Ga", "4i", 0, 0.5, 0.2703]], "relaxed_in": "r²SCAN", "starting_structure": "a calculated one from the Alexandria database"}, "ground_state": {"method": "r²SCAN", "program": "dft", "energy_above_hull_meV_per_atom": 31, "magnetic_order": "antiferromagnetic", "kind_of_order_is_decided_in_this_method": false}, "notes_on_the_results": {"notes": ["With the S on Mn, a check fails. One Co lies 6.4 Å away, about as far as the supercell reaches, yet its bond to one Mn, which is 5.9 Å from the defect, goes from 2.81 to 3.14 Å. So the distortion may be that of the defect and its copies together, and a lone one's may differ. So the numbers below are only as calculated, and none counts as a value.", "Its heat of solution on Co2 is 0.42 eV, counted from orthorhombic S₈ (space group Fddd). By these energies the host lies above a mixture of other phases, and so can't grow in equilibrium. The conditions that those would set stand in for its growth, with a chemical potential, counted from the element at 0 K, of −0.31 eV for Co. The heat would be 0.56 eV on Ga, 1.29 eV on Mn and 1.93 eV on Co1. At saturation the heat on Co2 is 2.34 eV, with chemical potentials, counted from the elements at 0 K, of −1.92 eV for S and −0.31 eV for Co, in equilibrium with solid MnGa from the Materials Project, solid Mn₂CoGa from our own calculations and solid MnS from the Materials Project. That heat depends on how stable solid Mn₂CoGa really is, for which only a predicted structure was used. The higher the heat at saturation, the less dissolves. The host lies 31 meV per atom above its competing phases of other formulas, and is taken as level with them for the chemical potentials, which is a convention: setting them by the host and some of those phases could move a heat by many times that much.", "With the S on Co2, relaxing moves the nearest atoms: 8 Ga by 0.30 Å outwards; 4 Mn by 0.16 Å inwards on average. The S stays on the site, and as nearest neighbours has 4 Mn at 2.62 to 2.78 Å and 8 Ga at 2.87 Å. By the cell's stress and the host's bulk modulus, each atom of S would swell the crystal by 11.8 Å³, or 87% of a mean atom's volume. For the fixed cell's strain, 0.04 eV has been taken off its energy there. For a large misfit, larger cells changed the heats by up to 0.2 eV in our three tests, and may change them by more. One Mn lies 6.4 Å away, about as far as the supercell reaches, yet its bond to one Co, which is 5.8 Å from the defect, goes from 2.81 to 2.68 Å. So the distortion may be that of the defect and its copies together, and a lone one's may differ. The S itself has next to no moment. The cell has a net moment of 1.45 μB.", "On Ga the S would change the volume by −0.5 Å³, and has 4 Co at 2.22 Å, 2 Mn at 2.52 Å and 5 Ga at 2.91 to 3.04 Å.", "With the S on Co1, a check fails. It changes the moments of atoms over 5.6 Å away by up to 0.4 μB, so the supercell has left the crystal's magnetic state. That bears only on a much dearer site's figure.", "No site between the atoms was calculated. Each cell was relaxed again after the S had been pushed 0.3 Å off its place, so that no symmetry could hold it. That lowered the cell's energy by 1.90 eV for the lone S on Mn, and the results above are for that form. A lower form may still have been missed. Zero-point motion and the entropy of vibrations are left out.", "The remaining notes are on the crystal's structure and ground state.", "The magnetic order is undecided, since the lowest states are too close to rank with confidence.", "In its magnetic order, a distortion strains the crystal by up to 1.6%, which is averaged out in the structure that is given."]}, "run_times": {"this_property": ["Choice of a supercell: 1 s on 16 vCPUs (AMD EPYC).", "r²SCAN single point, 8 runs (spin-polarised): from 36 s (14 atoms, 768 k-points) to 21 min (56 atoms, 192 k-points) on 16 vCPUs (Intel Xeon), summing to 52 min.", "r²SCAN relaxation in a fixed cell, 13 runs (56 atoms, 3×3×3 k-mesh, spin-polarised): from 66 s (5 steps) to 11 min (15 steps) on 16 vCPUs, summing to 55 min.", "Together these used 28 vCPU-hours.", "Its runs, timed or not, include those on the perfect crystal, but not any shared ones behind its elements' energies and its competing phases."]}}